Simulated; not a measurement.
{"formula": "BaCaGa4O8", "space_group": "Imm2", "property": "point defect", "of": {"defect": "Ga on Ca's site"}, "method": {"name": "r²SCAN supercell at one k-point, searched from several starting structures in PBEsol, relaxed in VASP, given its energies by single points in our DFT code, corrected for its size, and set against HSE06's band edges", "program": "VASP 6.6.1 for the supercells' structures, with our DFT code for their energies, our DFT code for the band edges and the permittivity, and pydefect 0.10.1 for the correction", "known_error": "This sort of defect wasn't checked systematically, but donors' levels deeper than 0.1 eV were 0.4 eV from measured ones on average, and anion vacancies' 0.6 eV; formation energies were 0.5 eV off for Schottky and Frenkel pairs, nearly all in halides, and a like calculation of neutral oxygen vacancies was 0.8 eV off. All those tests but the oxygen vacancies' had VASP's energies for the supercells, and not our DFT code's. The cells weren't relaxed again in our DFT code, which would usually change the energies only slightly. A capture's relaxation and emission peak are more sensitive to that."}, "notes": ["Charges from +1 to −1 were calculated, in a supercell of 56 atoms whose images lie 9.7 Å apart. There, at one mean-value k-point, away from Γ, VASP relaxed 13 defect structures with PBEsol, and then, with r²SCAN, the best at each charge that the defect held. A relaxation stops, often at its first step in the second functional, once it is predicted to gain under 4 meV more in the first or 8 meV in the second, and that gain is counted. One that runs out of steps may have up to 50 meV left. The size correction (after Kumagai and Oba) uses a static permittivity of 10.9 to 11.9 by axis.", "The remaining notes are on the crystal's structure and ground state.", "The gap in r²SCAN is typically 20 to 30% too narrow, by our tests."], "caution": "Some of these results are doubtful; see the notes after them.", "values": {"host_band_gap_eV": 4.93, "stable_charges": [1, -1], "transition_levels": [{"charges": "+1/-1", "above_valence_band_eV": 3.98, "below_conduction_band_eV": 0.94}], "formation_energy_with_fermi_level_at_valence_band_top_eV": {"+1": -1.45, "0": 2.72, "-1": 6.52}, "formation_energy_with_fermi_level_in_mid_gap_eV": 1.01, "growth_for_these_energies": {"favours_the_defect": "most", "chemical_potentials_from_elements_at_0_K_eV": {"Ga": -0.16, "Ca": -3.38}, "in_equilibrium_with": ["solid GaO from our own calculations", "solid BaGa₄O₇ (structure by analogy)"]}, "opposite_growth": {"chemical_potentials_from_elements_at_0_K_eV": {"Ga": -3.82, "Ca": -5.34}, "in_equilibrium_with": ["O₂ gas at 1000 K and 1 bar", "solid BaGa₂O₄ (structure by analogy)", "solid CaO from the Materials Project"], "adds_to_formation_energy_eV": 1.7}, "capture_of_a_carrier": {"charge_before": -1, "captures": "hole", "zero_phonon_line_eV": 3.8, "relaxation_energy_eV": null, "mean_phonon_energy_meV": null, "huang_rhys_factor": null, "classical_barrier_to_nonradiative_capture_eV": null, "emission_peak_if_radiative_eV": null, "emission_width_at_300_K_eV": null}}, "structure": {"cell": {"a": 8.235, "b": 9.185, "c": 5.159}, "sites": [["Ba", "2a", 0, 0, 0], ["Ca", "2b", 0, 0.5, 0.4207], ["Ga", "8e", 0.2084, 0.3325, 0.9495], ["O", "4c", 0.1925, 0, 0.5633], ["O", "4d", 0, 0.3262, 0.0786], ["O", "8e", 0.2047, 0.3345, 0.5918]], "relaxed_in": "r²SCAN", "starting_structure": "a measured one from the Crystallography Open Database"}, "ground_state": {"method": "r²SCAN", "program": "our DFT code", "energy_above_hull_meV_per_atom": 0, "magnetic_order": "none"}, "notes_on_the_results": {"notes": ["Aligned by the mean electrostatic potential, HSE06's valence-band top lies 0.77 eV below r²SCAN's, and its conduction-band bottom 0.34 eV above r²SCAN's, whose gap is 3.81 eV with the supercell's settings. Unless it is said below, a deep level stays put while those edges move, so its depth changes by that edge's shift.", "The formation energies and levels are from single points in our DFT code with r²SCAN, at the same k-point, on the structures that VASP relaxed: the perfect cell's and the defect's at charges of +1, 0 and −1. The elements' energies are our DFT code's too, as the chemical potentials are. The structures, the spins, the orbitals that decide which states count and the relaxation that follows a capture are VASP's. So are r²SCAN's own gap and band edges above, and the energy by which the perfect crystal traps a carrier, which therefore compares only roughly with the energies here.", "The level (+1/−1) takes more than one electron at once (negative U), and there the charge 0 lies 0.18 eV higher.", "At a charge of +1, it has 5 O at 1.98 to 2.03 Å, where Ca had 6 O at 2.38 to 2.44 Å (of which 2 O are now 3.31 Å away), and lies 0.9 Å off the site. At a charge of −1, it has 5 O at 2.25 to 2.70 Å, where Ca had 6 O at 2.38 to 2.44 Å (of which 1 O is now 2.84 Å away), and lies 0.3 Å off the site.", "At a charge of −1 the defect can capture a hole from the valence-band top, which frees 3.80 eV. The energy that the atoms then give to phonons is too sensitive to the small forces that were left on the initial structure, so it isn't given, and nor is what follows from it. Any error in HSE06's gap passes into these energies. This capture is at the level (0/−1), 3.80 eV above the valence-band top and 1.13 eV below the conduction-band bottom. That isn't among the levels above, since the state at a charge of 0 misses being stable by 0.18 eV where it comes nearest. In that state, with one unpaired electron and 49% of the atoms' spin on one Ga, it has 6 O at 2.11 to 2.43 Å, where Ca had 6 O at 2.38 to 2.44 Å. The hole is taken from its band's edge, though by this method it first traps itself in this crystal, by 1.00 eV, which would lower the zero-phonon line by as much.", "O₂ is taken as no richer than at 1000 K and 1 bar, and all else is at 0 K. With the Fermi level less than 1.45 eV above the valence-band top its energy is below zero, so it would form until it had pushed the Fermi level back.", "Only the nearest neighbours are listed, so longer bonds may be left out. HSE06 often makes so wide a gap too narrow, by a few tenths of an eV or, in the widest, by over 2 eV, so levels may lie further from one edge or both than is given, and one just inside the true gap may be missed. The edges' error also passes into the formation energies of charged states, and of those with a shallow or localised carrier."]}, "run_times": {"this_property": ["Our DFT code, r²SCAN single point (14 atoms, 45 k-points): 12 s on 4 vCPUs (Intel Xeon).", "Our DFT code, HSE06 single point with band energies (14 atoms, 32 k-points, bands at 1 k-point): 92 s on 16 vCPUs (Intel Xeon).", "Our DFT code, r²SCAN single point with band energies (14 atoms, 144 k-points, bands at 4 k-points): 12 s on 4 vCPUs (AMD EPYC).", "Our DFT code, r²SCAN DFPT Γ-point phonons, permittivity and Born charges with their ground state (14 atoms, 45 k-points, further k-points of its own for the field's response): 32 s on 16 vCPUs (AMD EPYC).", "pydefect, finite-size charge corrections, 12 runs: 2 to 3 s each on 4 vCPUs (AMD EPYC), summing to 30 s.", "Our DFT code, r²SCAN single point, 4 runs (56 atoms, 1 k-point): from 16 s (charged cell) to 41 s on 4 vCPUs (Intel Xeon), summing to 98 s.", "Its runs, timed or not, include those on the perfect crystal, and any on an element, but not those behind its hull of competing phases."]}}